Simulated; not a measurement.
{"formula": "BNH3F3", "space_group": "Pbca", "property": "band gap", "method": {"name": "HSE06, without phonons or spin–orbit coupling, but for the values that name the coupling", "program": "dft", "known_error": "In our tests on crystals of molecules or rare-gas atoms, HSE06's gap was 2 to 4.6 eV narrower than our G₀W₀'s and 3.8 narrower than one measured band gap, though 0.3 above one edge of absorption."}, "values": {"band_gap_eV": 10.09, "gap_type": "direct", "valence_top_at": "Γ", "conduction_bottom_at": "Γ", "least_direct_gap_eV": 10.09, "band_gap_with_spin_orbit_eV": 10.09}, "structure": {"cell": {"a": 7.814, "b": 9.075, "c": 7.811}, "sites": [["B", "8c", 0.1019, 0.1723, 0.1636], ["N", "8c", 0.2349, 0.0913, 0.0462], ["H", "8c", 0.1443, 0.5912, 0.0966], ["H", "8c", 0.202, -0.0161, 0.0256], ["H", "8c", 0.2423, 0.1404, 0.9287], ["F", "8c", 0.0552, 0.6746, 0.4215], ["F", "8c", 0.086, 0.0945, 0.317], ["F", "8c", 0.1596, 0.185, 0.6951]], "relaxed_in": "r²SCAN+rVV10", "starting_structure": "a measured one from the Crystallography Open Database"}, "ground_state": {"method": "r²SCAN+rVV10", "program": "dft", "energy_above_hull_meV_per_atom": 0, "band_gap_eV": 8.62, "magnetic_order": "none"}, "notes_on_the_results": {"notes": ["Spin–orbit coupling doesn't change the gap in r²SCAN on this structure, and so is taken not to change HSE06's.", "The remaining notes are on the crystal's structure and ground state.", "Its volume ends 7% smaller than in the measured structure from which it began. The calculation leaves out thermal and zero-point expansion."]}, "run_times": {"this_property": ["HSE06 single point with band energies (64 atoms, 8 k-points, bands at 4 k-points): 25 s on 16 vCPUs (AMD EPYC).", "r²SCAN single point, 2 runs (64 atoms): 6 s (3×3×3 k-mesh) and 11 s (64 k-points) on 16 vCPUs (AMD EPYC).", "r²SCAN single point with band energies, 2 runs (64 atoms, 3×3×3 k-mesh): 8 s (bands at 4 k-points) and 17 s (bands at 42 k-points) on 16 vCPUs (AMD EPYC).", "r²SCAN+SOC single point with band energies (64 atoms, 3×3×3 k-mesh, with a search for the band edges over many further k-points): 26 s on 16 vCPUs (AMD EPYC).", "Together these used 25 vCPU-minutes.", "Of these, the runs added for a study of the band edges with spin–orbit coupling (methods run: r²SCAN, r²SCAN+SOC) used 18 vCPU-minutes.", "A calculation may also rest on runs that weren't added for it."]}}